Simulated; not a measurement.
{"formula": "MnP4O11", "space_group": "P-1", "property": "orbital make-up of the electronic states", "method": {"name": "r²SCAN+U (U = 1.7 eV on Mn), with Löwdin's projections of the states", "program": "our DFT code", "known_error": "In our tests on eleven compounds of Cr to Ni, VASP's U, which acts on other orbitals than our DFT code's, gave the d states 1 to 9 points more of the valence edge, in one made the lowest empty state another band's, and moved the d states' centre up by up to 0.4 eV and the anion's p down by up to 0.6 in the five where those were compared, while another choice of orbitals often changes a share by 10 to 60% of itself."}, "notes": ["Our DFT code projects the states on free atoms' orbitals, made orthogonal by Löwdin's method, and our own script averages over energy, so counts and shares are approximate.", "A shell's centre is the mean energy of the middle 80% of its filled states, over all its element's atoms, and its marks are the means around their 10% and 90% points. Its count includes its share of the bonds, so a formally empty shell has one too.", "Energies are from the valence-band top, and states are counted down to −12 eV. A shell may have gaps between its marks, so its centre is a mean and needn't be a level. Weight in a distant band can pull a mark far out, and the centre too.", "The U lowers the filled states of the shell that it acts on and raises the empty ones, so these figures depend on its size.", "The shares of the highest filled and the lowest empty state are means over any states that are degenerate with them. Those within 0.3 eV can differ, since a flatter band nearby can outweigh that state.", "The remaining notes are on the crystal's structure and ground state.", "In our tests on oxides of divalent Mn or Ni, the gap in r²SCAN with a U was mostly too narrow, by up to 1.8 eV.", "r²SCAN+U can choose the wrong magnetic order, or give one to a crystal that really has none."], "caution": "Some of these results are doubtful; see the notes after them.", "values": {"filled_shells": {"Mn 3d": {"electrons_per_atom": 5.1, "centre_eV": -1.81, "lower_mark_eV": -4.9, "upper_mark_eV": -0.2}, "P 3p": {"electrons_per_atom": 1.0, "centre_eV": -7.36, "lower_mark_eV": -11.2, "upper_mark_eV": -3.3}, "O 2p": {"electrons_per_atom": 4.8, "centre_eV": -4.79, "lower_mark_eV": -8.6, "upper_mark_eV": -2.4}}, "shares_within_0.3_eV_of_the_valence_band_top_percent": {"Mn 3d": 64, "O 2p": 29, "P 3p": 2, "the rest": 6}, "shares_within_0.3_eV_of_the_conduction_band_bottom_percent": {"O 2p": 7, "P 3p": 1, "Mn 3d": 1, "the rest": 91}, "shares_of_the_highest_filled_state_percent": {"Mn 3d": 64, "O 2p": 29, "P 3p": 2, "the rest": 6}, "shares_of_the_lowest_empty_state_percent": {"O 2p": 6, "the rest": 93}}, "structure": {"cell": {"a": 9.302, "b": 9.344, "c": 10.799, "alpha": 108.8, "beta": 108.62, "gamma": 90.41}, "sites": [["Mn", "2i", 0.2245, 0.2664, 0.4933], ["Mn", "2i", 0.2556, 0.7671, 0.0214], ["P", "2i", 0.0868, 0.4454, 0.7501], ["P", "2i", 0.1022, 0.2339, 0.9119], ["P", "2i", 0.1055, 0.9114, 0.768], ["P", "2i", 0.2344, 0.5807, 0.3919], ["P", "2i", 0.261, 0.9161, 0.5608], ["P", "2i", 0.4139, 0.0955, 0.2802], ["P", "2i", 0.4327, 0.245, 0.0777], ["P", "2i", 0.4447, 0.5764, 0.2355], ["O", "2i", 0.0277, 0.7542, 0.0394], ["O", "2i", 0.0469, 0.1776, 0.2969], ["O", "2i", 0.0785, 0.335, 0.6138], ["O", "2i", 0.0899, 0.5365, 0.2559], ["O", "2i", 0.0929, 0.0905, 0.7833], ["O", "2i", 0.1422, 0.3677, 0.8688], ["O", "2i", 0.1773, 0.5967, 0.8141], ["O", "2i", 0.1909, 0.8642, 0.654], ["O", "2i", 0.1893, 0.03, 0.5037], ["O", "2i", 0.2134, 0.9143, 0.9032], ["O", "2i", 0.2297, 0.5131, 0.4954], ["O", "2i", 0.2525, 0.2397, 0.0367], ["O", "2i", 0.2584, 0.7614, 0.4427], ["O", "2i", 0.2967, 0.9625, 0.2013], ["O", "2i", 0.3225, 0.6074, 0.124], ["O", "2i", 0.3688, 0.5345, 0.3375], ["O", "2i", 0.388, 0.2316, 0.384], ["O", "2i", 0.4147, 0.3171, 0.6804], ["O", "2i", 0.4336, 0.9698, 0.6467], ["O", "2i", 0.4756, 0.1483, 0.1745], ["O", "2i", 0.4915, 0.1966, 0.9621], ["O", "2i", 0.4975, 0.4121, 0.1751]], "relaxed_in": "r²SCAN+U (U = 1.7 eV on Mn)", "starting_structure": "a measured one from the Crystallography Open Database"}, "ground_state": {"method": "r²SCAN+U", "program": "our DFT code", "energy_above_hull_meV_per_atom": 5, "magnetic_order": "ferrimagnetic", "kind_of_order_is_decided_in_this_method": false}, "notes_on_the_results": {"notes": ["What a shell has below the lowest energy that is counted, as in the 2s bands of N, O and F, is left out, so its count can be short. That limit may run through a band here, so the marks and centres of P 3p may depend on it.", "The rest of the states lies in shells that aren't named, such as most elements' outer s, or in no orbital, as between the atoms. At the conduction-band bottom it is so large that the named shells are a poor description. Most metals' empty p shells aren't projected on, so their neighbours' counts and shares take in part of that weight.", "The remaining notes are on the crystal's structure and ground state.", "The crystal lies 5 meV per atom above another structure of this formula, a measured one (COD 8104075) in space group P2_1/c.", "The magnetic order is undecided, since the lowest states are too close to rank with confidence. Its opposed Mn moments are equal, as in an antiferromagnet, and it counts as ferrimagnetic only because no symmetry relates their sites."]}, "run_times": {"this_property": ["Our DFT code, r²SCAN+U single point with density of states (64 atoms, 3×3×3 k-mesh, 294-point k-mesh for the density of states, spin-polarised): 13 min on 16 vCPUs (AMD EPYC)."]}}